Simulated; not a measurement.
{"formula": "Mg3Pt4Sn", "space_group": "I4/mmm", "property": "plasma frequency and Fermi velocity", "method": {"name": "r²SCAN", "program": "The DFT code and BoltzTraP2 26.3.1", "known_error": "In our tests on 28 metals, its plasma frequencies missed the measured ones by 13% in the median and were mostly too high, most of all in the magnets Fe and FeSn, at 1.7 and 2.6 times the measured."}, "notes": ["BoltzTraP2 interpolated the bands from 16422 irreducible k-points. The sums over the Fermi surface are at 300 K, without spin–orbit coupling. The plasma frequency is Drude's, unscreened. All electrons are taken to have one mean free path λ, which isn't calculated. Correlations that make electrons heavier are left out."], "structure": {"cell": {"a": 4.178, "c": 14.731}, "sites": [["Mg", "2a", 0, 0, 0], ["Mg", "4e", 0, 0, 0.2485], ["Pt", "8g", 0, 0.5, 0.1257], ["Sn", "2b", 0, 0, 0.5]], "relaxed_in": "r²SCAN", "starting_structure": "a calculated one from the Alexandria database"}, "values": {"plasma_frequency_eV": 5.59, "rms_fermi_velocity_1e5_m_per_s": 8.74, "resistivity_times_mean_free_path_1e-16_ohm_m2": 15.4, "lowest_plasma_frequency_eV": 5.06, "highest_plasma_frequency_eV": 6.52, "resistivity_times_mean_free_path_along_best_axis_1e-16_ohm_m2": 11.9, "resistivity_times_mean_free_path_along_worst_axis_1e-16_ohm_m2": 18.2}, "ground_state": {"method": "r²SCAN", "program": "dft", "energy_above_hull_meV_per_atom": 47, "magnetic_order": "none"}, "notes_on_the_results": {"notes": ["The plasma frequency is 5.06 eV in the ab plane and 6.52 along c, with a root mean square of 5.59. On their own k-mesh, these sums have 0.25 states per eV and atom at the Fermi level.", "The resistivity times λ is 18.2 × 10⁻¹⁶ Ω m² in the ab plane and 11.9 along c, with a harmonic mean of 15.4."]}, "run_times": {"this_property": ["r²SCAN single point with band energies, 2 runs (8 atoms, 400 k-points): 18 s (bands at 65 k-points) and 20 s (bands at 161 k-points) on 4 vCPUs (AMD EPYC).", "r²SCAN single point with band energies, 26 runs (8 atoms, 400 k-points): from 11 s (bands at 320 k-points) to 22 s (bands at 1,493 k-points) on 16 vCPUs (AMD EPYC), summing to 7.7 min.", "BoltzTraP2, band interpolation and Boltzmann transport, 5 runs (8 atoms, 5 bands): from 12 s (387 irreducible k-points) to 84 s (2,669 irreducible k-points) on 4 vCPUs (AMD EPYC), summing to 2.5 min.", "BoltzTraP2, band interpolation and Boltzmann transport, 2 runs (8 atoms, 5 bands): 4.2 min (7,322 irreducible k-points) and 23 min (16,422 irreducible k-points) on 32 vCPUs (AMD EPYC).", "Together these used 17 vCPU-hours."]}}